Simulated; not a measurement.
{"material": "amorphous Ba₀.₈Hf₀.₂O₁.₂ on 4H-SiC", "family": "amorphous insulators on GaN and silicon carbide", "design": {"channel": "4H-SiC", "host": "Ba", "guest": "Hf", "share": 0.2, "nitrogen": 0}, "what": "band alignment of amorphous Ba₀.₈Hf₀.₂O₁.₂ on 4H-SiC(0001)", "method": "The line-up is the mean of 10 stacks in r²SCAN, and the insulator's edges are the median of 6 vibrating cells in dielectric-dependent PBE0. All were quenched with the learned potential PET-MAD. The channel's edges are HSE06's, with spin–orbit coupling. The code is our DFT code, but for the channel's lattice and spin–orbit shift and the permittivity, which are VASP's. The interfaces are abrupt, with no interlayer. A stack has a gap if r²SCAN gives it over 0.3 eV at its one k-point. The others are averaged in, and the barriers are unsound if they are the majority. The optical permittivity is from r²SCAN in VASP.", "check_against_measurements": {"summary": "Barriers for holes were compared with 18 photoemission values from three groups, mostly of simple oxides on GaN. A change of insulator within one group's values was 0.63 eV off, against 1.03 eV for predicting no change, but among the metal oxides alone it was hardly better than predicting no change. Barriers for electrons failed the same check (1.6 eV off, no better than no change), and oxynitrides, the interface's own dipole and the other properties are unchecked.", "properties": {"barrier for holes": {"bar": "missed, with an error in a change of 0.63 eV, where 0.5 was allowed and predicting no change gives 1.03", "least_change_taken_as_resolved": "0.65 eV"}}, "failed": {"barrier for electrons": "an error in a change of 1.63 eV, against a bar of 0.50 and 1.60 for predicting no change"}}, "known_limit": "Against 12 measured cases on GaN and SiC, ten of this method's conduction edges were within about 0.8 eV, as often high as low. MgO's was about 3 eV too low, and that of an oxide of Al and Ti 1.5 eV too high. So a change in the barrier for electrons between insulators was no better than predicting none.", "caveats": ["By our own rule, a cell is partly crystallised if its cations' strongest Bragg peak is over half a perfect crystal's. Glassy ones have 0.15 to 0.4 of it, and some lie between.", "The hybrid's gaps of these glasses can miss those of real films by about 2 eV either way. Silica's is 9.9 eV against a measured 8.9 (Afanas'ev and Stesmans, 2000), and MgO's barriers on GaN are 2.3 eV for holes and 0.1 for electrons, against a measured 1.2 and 2.8 (Supardan and colleagues, 2019)."], "percent_of_stacks_with_a_gap": 90.0, "channel_gap_ev": 3.137, "values": {"electron_barrier_ev": -0.156, "hole_barrier_ev": 1.241, "insulator_gap_ev": 4.222}, "standard_errors_of_sampling": {"electron_barrier_ev": 0.282, "hole_barrier_ev": 0.242, "insulator_gap_ev": 0.12}, "partly_crystallised_but_counted_with_the_rest": {"stacks": "0 of 10", "cells_of_the_glass": "0 of 6"}, "definitions": "The barrier for holes is the channel's valence edge less the insulator's, and that for electrons is the insulator's conduction edge less the channel's. By our own rule, the glass's valence edge passes over one filled level for every 20 anions, which in oxides usually puts it 0.2 to 0.7 eV under the highest, and with nitrogen can put it further. Its conduction edge passes over up to as many empty levels that are spread over fewer than ten atoms.", "run_times": ["r²SCAN and HSE06 on the channel's crystal in our DFT code (8 atoms): 8 s on 16 vCPUs (Intel Xeon).", "melt, quench and vibrations of the glass with PET-MAD, 6 runs (88 atoms): 1,099 to 1,543 s each on 4 vCPUs (AMD EPYC, Intel Xeon).", "r²SCAN relaxation of the glass in our DFT code, 6 runs (88 atoms): 592 to 990 s each on 16 vCPUs (AMD EPYC).", "levels of the glass in our DFT code, once with HSE06 and twice with dielectric-dependent PBE0, 6 runs (88 atoms): 307 to 771 s each on 16 vCPUs (AMD EPYC, Intel Xeon).", "melt and quench of the insulator on the channel with PET-MAD, 10 runs (268 atoms): 663 to 1,991 s each on 16 vCPUs (AMD EPYC, Intel Xeon).", "r²SCAN relaxation of the stack in our DFT code, 10 runs (364 atoms): 347 to 569 s each on 16 vCPUs (AMD EPYC, Intel Xeon)."]}